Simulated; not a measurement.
{"subject": "A step of wet etching: the Sn–O bond of Sn(CH₃)(OH)₂–OSn(OH)₂CH₃, attacked in water by H₃O⁺ (hydrolysis), with 3 further water molecules", "context": "The cluster is a free molecule that stands for one site of a tin-oxo resist, with no lattice to hold it. A metal starts with at most four neighbours here, fewer than it has in many solids, and so may react far more easily than its film. Its levels include its uptake of water, which is taken to be fast, so they aren't like for like with a nonmetal's. It can take up only the case's own few waters, which it shares with any second metal, so it may still have too few. The etchant is met in acid baths. Clusters and etchants are crossed systematically, so this needn't be a workable etch, and one step's rate isn't a film's etch rate.", "cluster_smiles": "[CH3][Sn]([OH])([OH])[O:2][Sn:1]([CH3])([OH])[OH]", "etchant_smiles": "[OH3+:3]", "numbered_atoms": "1 is the centre, 2 leaves it, and 3 or an atom like it attacks. Protons on N, O, S and halogens are free to move, so the names are of the starting forms.", "total_charge": 1, "method": {"search": "A learned potential (OrbMol-v2), with a correction for the solvent that we fitted to DFT, searched at random for the complexes, intermediates and saddles, with protons passing directly or by way of the other molecules. It kept only paths on which the named etchant breaks the named bond, though a water may bind the centre too, and which leave the cluster's other bonds whole. So an attack by another of the molecules, on another bond or on a capping group may be faster. It also left out structures with a further bridge to a metal, which can be much lower. Most of that search ran on a quicker network that we taught to copy the potential, which then refined the lowest. A second search tried more of the waters on each metal, and other ways of sharing them and their protons, at the minima and saddles of the likelier paths, and a third did so again at those that then seemed to decide the barrier. DFT converged those that seemed clearly lower, and ωB97M-V chose among them. B3LYP-D4 binds each of a metal's ligands about 10 kJ/mol more weakly than ωB97M-V. That, and its liking for H₃O⁺, were then allowed for in choosing those forms, the paths and the side wells. All structures are closed shells, so no path by way of radicals, or of the solid's own electrons and holes, was searched.", "structures_and_vibrations": "B3LYP-D4 in PySCF, in a C-PCM continuum of water with SMD's radii (but at least 2 Å for metals), then converged the lowest candidates, followed each saddle downhill to both its ends by relaxations in short steps, and gave the vibrations, by differences of its forces. Its basis is def2-SVP on H to F, and def2-TZVP on heavier atoms without the main groups' f functions, with diffuse functions on N, chalcogens and halogens. Every structure, vibration and energy here is from DFT or beyond. ", "energies": "Final energies are single points by PySCF, in the def2-TZVPD basis with density fitting, in SMD's continuum of water at 25 °C, with SMD18's radii for Br and I and at least 2 Å for each metal. Elements past Kr have def2's scalar-relativistic core potentials, and there is no other relativity, no spin–orbit coupling and no counterpoise correction. The second continuum is C-PCM, with 1.2 times the van der Waals radii (1.32 Å for H, and at least 2.4 Å for metals) and no surface tensions. The values in a vacuum are on the same structures. There most ions with two or more negative charges don't bind their last electrons, which only the basis holds in. CCSD(T) is a composite estimate of its basis limit in a vacuum, with ωB97M-V's solvation energy added: Hartree–Fock in quadruple zeta, MP2's correlation extrapolated from triple and quadruple zeta (both by PySCF), and Psi4's DLPNO-CCSD(T) less its local MP2 in triple zeta, with its normal cut-offs, but for a tight one on pairs and looser ones on triples. The bases are jun-cc-pV(n+d)Z for H, B to F and Al to Cl, cc-pwCVnZ for the d block, and aug-cc-pwCVnZ less its highest diffuse shell for the heavier p block, with core potentials from Cu on. The d block's outer cores and the heavier p block's d shells are correlated, and other cores are frozen. On 14 small reactions of ours, the local approximation was 0.014 eV (0.6% of their mean size) from canonical CCSD(T) on average, and at most 0.04 eV (3%), and bound every complex a little too weakly.", "charges_and_bond_orders": "Charges, Wiberg's bond orders (both in intrinsic atomic orbitals) and frontier levels are ωB97M-V's in SMD. Atoms are numbered by their lines in that point's own structure, and angles are in degrees.", "free_energies": "A free energy adds to each method's energy the zero-point and thermal terms of a rigid rotor and harmonic oscillator, with Grimme's free-rotor entropy for soft modes, at 1 mol/L. Each state is the lowest arrangement that was found for it, with no symmetry number or entropy of conformers, so values are for one bond. Changes of conformer and of hydrogen bonds, the moves of protons away from an intermediate's centre or within the reactants' and products' complexes, and a metal's uptake of water are all taken to be fast.", "barriers_and_rates": "The barrier is the largest rise in free energy along the path, from the separate reactants, their complex, or any intermediate that is reached before that rise's top. B3LYP-D4, with estimated thermal terms, judges which minima off the path are so reached. But where such a minimum seemed deep enough to raise the barrier, and its way in lay within about 30 kJ/mol of that top, ωB97M-V at 25 °C settles it for all methods. Every method's barrier is along the path that is lowest by ωB97M-V, which needn't be its own lowest. Rates are Eyring's, with no tunnelling or recrossing. The continuum is that of pure water at 25 °C at every temperature, which is a rough stand-in for a hot or concentrated bath, and its own entropy is counted in the energy. Bringing molecules together costs a gas's entropy here, so a barrier from the separate reactants probably grows too fast with temperature, by roughly 15 kJ/mol in 100 K, and these rates give no reliable activation energy."}, "known_errors": "These calculations missed their check against measurements, in every method. On 31 measured rates of molecules in water, ωB97M-V's barriers are 13 kJ/mol (17%) off on average, which is over a hundredfold in rate. It orders 49 of 53 clearly different pairs of molecules' rates rightly, but its differences are about as far off as the measured ones are large. Against 19 etch rates of Si, Ge and their compounds, each taken as one site's barrier, it's 27 kJ/mol (30%) off, and orders only 16 of 21 clear pairs rightly, so it doesn't predict selectivities. Its 22 activation energies are 30 kJ/mol (51%) too low on average. No molecule tested an oxidation, fluoride's attack on Si, or any bond of Si or Ge but Si–O, and nothing tested HfO₂, ZrO₂, a low-k film or any III–V compound but AlN. For metals, ωB97M-V's barriers are 15 kJ/mol (29%) too low on average for eight exchanges on dissolved Al and Ga. Against nine etch rates of metals' oxides they are 44 (54%) too low, and order only 8 of 14 clear pairs rightly. Water's own path also runs in such a bath, so a barrier above water's doesn't mean that this etchant slows the step. In our own tests, three new searches in place of the one, with an earlier and less thorough way of following them up, moved 102 barriers by 4 kJ/mol (6%) on average, 13 of them by over 10, and by at most 26. Converging and vibrating the structures again in a triple-zeta basis on every atom moved 21 smaller cases' barriers by 1.2 kJ/mol (1.4%) on average, and by at most 4. The forces leave out the grid's response. Adding it, on a finer grid, moved 34 structures' free energies by 0.3 kJ/mol on average (0.4% of a typical barrier), and by at most 3.", "separate_reactants": {"about": "The zero of every level is the cluster alone at 1 mol/L, and the etchant together with its waters at 1 mol/L, each in the continuum. Its metal has taken up no more water there, so the other levels include any that it then binds.", "cluster": {"centre": "Sn6", "centre's_charge": 1.85, "centre's_neighbours": [{"atoms": "Sn6–O5", "group": "O(Sn), which leaves", "length_ang": 2.002, "bond_order": 0.67, "charge": -1.05, "hydrogen_bonds_accepted": 0}, {"atoms": "Sn6–C7", "group": "CH₃", "length_ang": 2.119, "bond_order": 0.88, "charge": -0.85, "angle_from_the_leaving_atom": 118}, {"atoms": "Sn6–O8", "group": "OH", "length_ang": 2.014, "bond_order": 0.66, "charge": -0.97, "hydrogen_bonds_accepted": 0, "angle_from_the_leaving_atom": 102}, {"atoms": "Sn6–O9", "group": "OH", "length_ang": 2.014, "bond_order": 0.66, "charge": -0.97, "hydrogen_bonds_accepted": 0, "angle_from_the_leaving_atom": 102}], "highest_filled_eV": -10.614, "lowest_empty_eV": 0.125}, "etchant_with_its_waters": {"molecules": "H₃O⁺ + 3 H₂O", "highest_filled_eV": -12.24, "imaginary_modes_counted_as_real_per_cm": ["30i"]}}, "mechanism": "hydrolysis, in which the metal's uptake of water isn't counted as a step of its own", "lowest_path_found": [{"point": "the reactants' complex", "molecules": "Sn₂C₂H₁₅O₇⁺ + 2 H₂O", "free_energy_at_25_C_kJ_per_mol": {"ωB97M-V": -32.6, "PBE0-D3(BJ)": -30.3, "r²SCAN-D4": -41.0, "LC-ωPBE-D3(BJ)": -29.0, "ωB97M-V in C-PCM": -47.5}, "energy_without_thermal_terms_by_ωB97M-V_kJ_per_mol": -116.1, "centre": "Sn6", "centre's_charge": 1.85, "centre's_neighbours": [{"atoms": "Sn6–O5", "group": "O(Sn), which leaves", "length_ang": 1.969, "bond_order": 0.72, "charge": -1.03, "hydrogen_bonds_accepted": 0}, {"atoms": "Sn6–C7", "group": "CH₃", "length_ang": 2.12, "bond_order": 0.87, "charge": -0.85, "angle_from_the_leaving_atom": 124}, {"atoms": "Sn6–O8", "group": "OH₂", "length_ang": 2.246, "bond_order": 0.33, "charge": -0.74, "hydrogen_bonds_accepted": 0, "angle_from_the_leaving_atom": 91}, {"atoms": "Sn6–O9", "group": "OH₂", "length_ang": 2.265, "bond_order": 0.31, "charge": -0.73, "hydrogen_bonds_accepted": 0, "angle_from_the_leaving_atom": 88}, {"atoms": "Sn6–O13", "group": "OH", "length_ang": 2.013, "bond_order": 0.63, "charge": -0.89, "hydrogen_bonds_accepted": 1, "angle_from_the_leaving_atom": 111}]}, {"point": "saddle 1", "what": "Between the two ends of its descents, Sn6–O5 breaks.", "unstable_mode_per_cm": "42i", "that_mode_mostly_changes": ["O5–Sn6"], "free_energy_at_25_C_kJ_per_mol": {"ωB97M-V": -22.8, "PBE0-D3(BJ)": -14.1, "r²SCAN-D4": -27.5, "LC-ωPBE-D3(BJ)": -19.1, "ωB97M-V in C-PCM": -29.8}, "energy_without_thermal_terms_by_ωB97M-V_kJ_per_mol": -95.3, "note": "By ωB97M-V, with the thermal terms, it lies under a neighbouring minimum, and so is no barrier from that side.", "centre": "Sn6", "centre's_charge": 1.84, "centre's_neighbours": [{"atoms": "Sn6–O5", "group": "OH(Sn), which leaves", "length_ang": 3.179, "bond_order": 0.05, "charge": -0.91, "hydrogen_bonds_accepted": 0}, {"atoms": "Sn6–C7", "group": "CH₃", "length_ang": 2.123, "bond_order": 0.84, "charge": -0.86, "angle_from_the_leaving_atom": 70}, {"atoms": "Sn6–O8", "group": "OH", "length_ang": 2.009, "bond_order": 0.64, "charge": -0.9, "hydrogen_bonds_accepted": 1, "angle_from_the_leaving_atom": 74}, {"atoms": "Sn6–O9", "group": "OH", "length_ang": 2.018, "bond_order": 0.64, "charge": -0.95, "hydrogen_bonds_accepted": 0, "angle_from_the_leaving_atom": 167}, {"atoms": "Sn6–O12", "group": "OH₂", "length_ang": 2.488, "bond_order": 0.19, "charge": -0.73, "hydrogen_bonds_accepted": 0, "angle_from_the_leaving_atom": 110}, {"atoms": "Sn6–O13", "group": "OH", "length_ang": 2.07, "bond_order": 0.54, "charge": -0.88, "hydrogen_bonds_accepted": 1, "angle_from_the_leaving_atom": 77}]}, {"point": "the products' complex", "molecules": "SnCH₈O₄ + SnCH₉O₄⁺ + H₂O", "free_energy_at_25_C_kJ_per_mol": {"ωB97M-V": -21.6, "PBE0-D3(BJ)": -16.6, "r²SCAN-D4": -28.2, "LC-ωPBE-D3(BJ)": -18.2, "ωB97M-V in C-PCM": -25.9}, "energy_without_thermal_terms_by_ωB97M-V_kJ_per_mol": -101.0, "centre": "Sn6", "centre's_charge": 1.86, "centre's_neighbours": [{"atoms": "Sn6–O5", "group": "OH(Sn), which leaves", "length_ang": 3.825, "bond_order": 0, "charge": -0.89, "hydrogen_bonds_accepted": 1}, {"atoms": "Sn6–C7", "group": "CH₃", "length_ang": 2.116, "bond_order": 0.88, "charge": -0.85}, {"atoms": "Sn6–O8", "group": "OH₂", "length_ang": 2.213, "bond_order": 0.35, "charge": -0.74, "hydrogen_bonds_accepted": 0}, {"atoms": "Sn6–O9", "group": "OH", "length_ang": 1.982, "bond_order": 0.71, "charge": -0.96, "hydrogen_bonds_accepted": 0}, {"atoms": "Sn6–O11", "group": "OH₂", "length_ang": 2.347, "bond_order": 0.25, "charge": -0.71, "hydrogen_bonds_accepted": 0}, {"atoms": "Sn6–O13", "group": "OH", "length_ang": 1.997, "bond_order": 0.67, "charge": -0.9, "hydrogen_bonds_accepted": 1}]}], "net_reaction": {"about": "That bond's reaction with the neutral reagent, between separate molecules in the continuum with no explicit water, each at 1 mol/L but for water, which is pure. Against eight measured equilibria, ωB97M-V's net reactions are 28 kJ/mol (109%) too favourable for the four in which HF replaces a borate's OH, and 6 (47%) off on average for the rest.", "smiles": "O + [CH3][Sn]([OH])([OH])[O][Sn]([CH3])([OH])[OH] >> [CH3][Sn]([OH])([OH])[OH] + [CH3][Sn]([OH])([OH])[OH]", "free_energy_at_25_C_kJ_per_mol": {"ωB97M-V": -11.7, "PBE0-D3(BJ)": -11.6, "r²SCAN-D4": -9.1, "LC-ωPBE-D3(BJ)": -14.0, "CCSD(T)": -6.3, "ωB97M-V in C-PCM": -7.2}, "energy_without_thermal_terms_by_ωB97M-V_kJ_per_mol": 26.2}, "starts_in_the_search": 11564, "doubts": ["Some of these results are doubtful; see the notes after them."], "series": ["Sn(OH)–OSn(OH)₂CH₃, with OH or CH₃ on the centre, in which what changes is the number of CH₃ groups on the centre", "Sn(CH₃)(OH)₂–OSn(OH)₂CH₃ with each etchant"], "structures_ang": {"the separate cluster": ["C 0.478 3.279 -1.339", "Sn 0.606 1.478 -0.224", "O 2.333 0.437 -0.178", "O 0.247 1.536 1.766", "O -0.559 -0.029 -0.794", "Sn -0.592 -1.748 0.231", "C -1.932 -3.265 -0.394", "O 1.352 -2.274 0.199", "O -0.909 -1.100 2.112", "H 0.717 3.039 -2.384", "H 1.204 3.986 -0.918", "H -0.548 3.657 -1.242", "H 3.039 0.895 0.306", "H -0.329 2.275 2.018", "H -1.854 -4.095 0.322", "H -2.945 -2.843 -0.394", "H -1.639 -3.589 -1.401", "H 1.882 -1.450 0.131", "H -0.551 -0.188 2.183"], "the reactants' complex": ["C -2.647 -2.251 1.721", "Sn -0.858 -1.454 0.896", "O 0.974 -1.857 1.660", "O -0.851 0.118 2.652", "O -0.875 0.227 -0.165", "Sn 0.190 0.896 -1.681", "C -0.616 1.977 -3.316", "O 0.172 -1.129 -2.653", "O 0.578 2.768 -0.467", "O 0.971 2.012 2.032", "O 2.719 0.195 1.278", "O -0.456 -2.684 -0.757", "O 2.157 0.603 -1.372", "H -3.425 -1.479 1.655", "H -2.928 -3.142 1.145", "H -2.450 -2.509 2.771", "H 1.348 -2.633 1.211", "H 2.135 -0.586 1.457", "H -0.997 1.254 -4.049", "H -1.422 2.614 -2.932", "H 0.193 2.584 -3.744", "H -0.624 -0.262 3.517", "H -0.133 3.429 -0.530", "H 1.729 1.378 1.838", "H 0.702 2.577 0.513", "H 1.293 2.644 2.692", "H 2.600 0.348 0.308", "H -0.201 0.858 2.500", "H -0.111 -1.843 -1.953", "H -1.194 -3.282 -0.954", "H 2.470 -0.169 -1.872", "H -0.443 -1.202 -3.402"], "saddle 1": ["C 0.281 -4.213 -0.808", "Sn 0.165 -2.192 -0.185", "O 0.604 -1.572 1.682", "O 2.187 -1.518 -0.843", "O -0.490 -0.614 -1.223", "Sn 0.632 2.065 0.069", "C -0.010 2.435 -1.921", "O -0.241 1.044 1.563", "O 1.688 3.498 1.020", "O -1.946 -2.228 0.513", "O -2.720 0.156 1.181", "O -1.253 3.573 0.671", "O 2.339 0.916 -0.155", "H 1.339 -4.504 -0.814", "H -0.295 -4.817 -0.095", "H -0.151 -4.277 -1.816", "H 1.563 -1.590 1.836", "H -2.083 3.327 0.229", "H -1.078 2.198 -1.997", "H 0.169 3.499 -2.127", "H 0.583 1.801 -2.593", "H 0.156 0.143 1.665", "H 1.141 4.272 1.223", "H -2.303 -1.310 0.782", "H 0.063 -0.462 -2.005", "H -2.124 -2.830 1.255", "H -1.823 0.583 1.304", "H 2.933 1.005 0.607", "H -3.115 0.601 0.415", "H 2.940 -2.021 -0.493", "H 2.310 -0.525 -0.561", "H -1.460 3.557 1.620"], "the products' complex": ["C -0.774 -4.341 0.055", "Sn -0.307 -2.269 -0.004", "O 0.685 -1.364 1.510", "O 1.450 -2.008 -1.069", "O -1.237 -1.028 -1.300", "Sn 1.017 1.983 -0.604", "C 2.391 3.575 -0.845", "O 2.444 0.312 -0.858", "O -0.067 1.267 -2.101", "O -2.224 -1.761 1.270", "O -0.687 3.537 -0.162", "O -2.248 0.894 1.413", "O 0.403 1.301 1.170", "H -0.841 -4.642 1.109", "H -1.739 -4.483 -0.450", "H 0.024 -4.891 -0.460", "H 0.215 -1.484 2.351", "H 3.147 0.262 -0.189", "H 1.994 4.248 -1.616", "H 2.473 4.093 0.119", "H 3.356 3.151 -1.149", "H 2.040 -0.644 -0.947", "H -0.510 0.422 -1.820", "H -2.237 -2.170 2.150", "H -2.176 -0.906 -1.092", "H -2.287 -0.768 1.414", "H -0.945 4.082 -0.924", "H -1.509 3.121 0.154", "H -1.279 1.114 1.345", "H 1.355 -2.234 -2.008", "H 0.620 0.338 1.291", "H -2.546 1.292 2.244"]}, "notes_on_the_results": {"doubts": ["The highest point of the climb is the products' complex, and no saddle, so the barrier is only a rough one."]}, "run_times": ["search by a learned potential (OrbMol-v2) plus a model of solvation (32 atoms): 768 s on 32 vCPUs (AMD EPYC).", "convergence of saddles, with the descents to their ends, by B3LYP-D4 in C-PCM water, in PySCF, 2 runs (32 atoms): 305 to 979 s each on 16 vCPUs (AMD EPYC).", "relaxation of the lowest candidates by B3LYP-D4 in C-PCM water, in PySCF, 4 runs (32 atoms): 372 to 671 s each on 16 vCPUs (AMD EPYC).", "search by a learned potential (OrbMol-v2) plus a model of solvation, 6 runs (11 to 32 atoms): 76 to 978 s each on 16 vCPUs (AMD EPYC, Intel Xeon).", "vibrations by B3LYP-D4 in C-PCM water, in PySCF, 6 runs (32 atoms): 916 to 2,245 s each on 32 vCPUs (AMD EPYC, Intel Xeon).", "def2-TZVPD single points in PySCF, in four functionals in SMD water, and in ωB97M-V also in C-PCM and a vacuum, 6 runs (32 atoms): 837 to 1,134 s each on 8 vCPUs (AMD EPYC, Intel Xeon).", "relaxation of the lowest candidates by B3LYP-D4 in C-PCM water, in PySCF (19 atoms): 281 s on 8 vCPUs (AMD EPYC).", "vibrations by B3LYP-D4 in C-PCM water, in PySCF (19 atoms): 412 s on 16 vCPUs (Intel Xeon).", "relaxation of the lowest candidates by B3LYP-D4 in C-PCM water, in PySCF, 3 runs (3 to 13 atoms): 17 to 129 s each on 4 vCPUs (AMD EPYC).", "vibrations by B3LYP-D4 in C-PCM water, in PySCF, 3 runs (3 to 13 atoms): 7 to 174 s each on 4 vCPUs (AMD EPYC, Intel Xeon).", "search by a learned potential (OrbMol-v2) plus a model of solvation (3 atoms): 10 s on 4 vCPUs (AMD EPYC).", "def2-TZVPD single points in PySCF, in four functionals in SMD water, and in ωB97M-V also in C-PCM and a vacuum, 4 runs (3 to 19 atoms): 18 to 623 s each on 4 vCPUs (AMD EPYC, Intel Xeon)."]}